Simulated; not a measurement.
{"formula": "Ga2Se3", "space_group": "C2/m", "property": "orbital make-up of the electronic states", "method": {"name": "r²SCAN+rVV10, with Löwdin's projections of the states", "program": "our DFT code", "known_error": "In our tests on 61 crystals, our DFT code and VASP agreed within 0.05 eV on a centre and 1 point on a share nine times in ten, but another choice of orbitals often changes a share by 10 to 60% of itself, and typically moves a centre by 0.1 eV, or by 0.3 for an early metal's d and 0.7 for a metal's p."}, "notes": ["Our DFT code projects the states on free atoms' orbitals, made orthogonal by Löwdin's method, and our own script averages over energy, so counts and shares are approximate.", "A shell's centre is the mean energy of the middle 80% of its filled states, over all its element's atoms, and its marks are the means around their 10% and 90% points. Its count includes its share of the bonds, so a formally empty shell has one too.", "Energies are from the valence-band top, and states are counted down to −17 eV. A shell may have gaps between its marks, so its centre is a mean and needn't be a level. Weight in a distant band can pull a mark far out, and the centre too.", "The shares of the highest filled and the lowest empty state are means over any states that are degenerate with them. Those within 0.3 eV can differ, since a flatter band nearby can outweigh that state.", "The rest of the states lies in shells that aren't named, such as most elements' outer s, or in no orbital, as between the atoms.", "These states are calculated without spin–orbit coupling, which would split Se 4p.", "The remaining notes are on the crystal's structure and ground state.", "The gap in r²SCAN+rVV10 is typically 20 to 30% too narrow, by our tests."], "caution": "The crystal's structure or ground state is in some doubt; see the notes after the results.", "values": {"filled_shells": {"Ga 4s": {"electrons_per_atom": 1.0, "centre_eV": -6.98, "lower_mark_eV": -13.7, "upper_mark_eV": -4.2}, "Ga 4p": {"electrons_per_atom": 1.7, "centre_eV": null, "lower_mark_eV": null, "upper_mark_eV": -1.7}, "Se 4p": {"electrons_per_atom": 4.4, "centre_eV": -2.65, "lower_mark_eV": -5.9, "upper_mark_eV": -0.7}}, "shares_within_0.3_eV_of_the_valence_band_top_percent": {"Se 4p": 97, "Ga 4p": 1, "the rest": 2}, "shares_within_0.3_eV_of_the_conduction_band_bottom_percent": {"Ga 4s": 39, "Se 4p": 38, "Ga 4p": 15, "the rest": 9}, "shares_of_the_highest_filled_state_percent": {"Se 4p": 98, "the rest": 2}, "shares_of_the_lowest_empty_state_percent": {"Ga 4s": 49, "Se 4p": 26, "Ga 4p": 7, "the rest": 18}}, "structure": {"cell": {"a": 13.475, "b": 3.69, "c": 10.163, "beta": 97.5}, "sites": [["Ga", "4i", 0.1668, 0, 0.414], ["Ga", "4i", 0.3253, 0, 0.9329], ["Se", "4i", 0.1393, 0, 0.9119], ["Se", "4i", 0.3479, 0, 0.4128], ["Se", "4i", 0.4089, 0, 0.7447]], "relaxed_in": "r²SCAN+rVV10", "starting_structure": "a calculated one from the Open Quantum Materials Database"}, "ground_state": {"method": "r²SCAN+rVV10", "program": "our DFT code", "energy_above_hull_meV_per_atom": 91, "magnetic_order": "none"}, "notes_on_the_results": {"notes": ["Part of Ga 4p lies far down, among the s bands, which pull its lower mark down to −13.4 eV, and can pull its centre too, which comes out at −5.84 eV, so neither is given as a value.", "The remaining notes are on the crystal's structure and ground state.", "The crystal lies 91 meV per atom above another structure of this formula, a measured one (COD 2020137) in space group Cc."]}, "run_times": {"this_property": ["Our DFT code, r²SCAN+rVV10 single point with density of states (10 atoms, 147 k-points, 1,536-point k-mesh for the density of states): 47 s on 16 vCPUs (AMD EPYC)."]}}